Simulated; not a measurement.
{"formula": "NaLiBe2F6", "space_group": "C2/c", "property": "electric field gradients and quadrupole couplings", "method": {"name": "r²SCAN", "program": "dft", "known_error": "In our tests on 74 crystals, 83 quadrupole couplings of various elements lay typically 10% from the measured ones, and within 25% four times in five, though small ones can be far off."}, "notes": ["The gradients are for atoms at rest. Vzz is the tensor's principal value of largest size. A coupling is the size of eQVzz/h, for the isotope's tabulated quadrupole moment Q (Stone, IAEA, INDC(NDS)-0833, 2021). A site's number counts its element's sites in the structure's order.", "The remaining notes are on the crystal's structure and ground state.", "The gap of a halide in r²SCAN is typically 25 to 35% too narrow, by our tests."], "caution": "The crystal's structure or ground state is in some doubt; see the notes after the results.", "values": {"sites": {"Na": {"Vzz_1e21_V_per_m2": 0.77, "asymmetry": 0.25, "Vzz_axis": "at 86° to its shortest bond (to F)", "isotope": "23Na", "quadrupole_coupling_size_MHz": 1.94, "highest_NQR_line_MHz": 0.979}, "Li": {"Vzz_1e21_V_per_m2": -0.189, "asymmetry": 0.12, "isotope": "7Li", "quadrupole_coupling_size_MHz": 0.183, "highest_NQR_line_MHz": 0.092}, "Be": {"Vzz_1e21_V_per_m2": -0.24, "asymmetry": 0.13, "isotope": "9Be", "quadrupole_coupling_size_MHz": 0.307, "highest_NQR_line_MHz": 0.154}, "F1": {"Vzz_1e21_V_per_m2": 6.22, "asymmetry": 0.41}, "F2": {"Vzz_1e21_V_per_m2": 5.83, "asymmetry": 0.24}, "F3": {"Vzz_1e21_V_per_m2": 10.1, "asymmetry": 0.13}}}, "structure": {"cell": {"a": 9.498, "b": 9.421, "c": 5.196, "beta": 109.8}, "sites": [["Na", "4e", 0, 0.1053, 0.25], ["Li", "4e", 0, 0.7666, 0.25], ["Be", "8f", 0.1955, 0.4178, 0.2044], ["F", "8f", 0.1157, 0.2782, 0.1052], ["F", "8f", 0.1317, 0.0943, 0.69], ["F", "8f", 0.1511, 0.4763, 0.4527]], "relaxed_in": "r²SCAN", "starting_structure": "a calculated one from the Alexandria database"}, "ground_state": {"method": "r²SCAN", "program": "dft", "energy_above_hull_meV_per_atom": 22, "magnetic_order": "none"}, "notes_on_the_results": {"notes": ["The remaining notes are on the crystal's structure and ground state.", "The crystal lies 22 meV per atom above another structure of this formula, one from our own calculations in space group C2/c too but with its atoms arranged differently."]}, "run_times": {"this_property": ["r²SCAN single point with electric field gradients (20 atoms, 168 k-points): 4 s on 16 vCPUs (Intel Xeon)."]}}